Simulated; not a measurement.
{"property": "capture of carriers at a defect's level", "host": "β-Si₃N₄", "formula": "Si3N4", "space_group": "P6_3/m", "defect": "Al on a site of Si next to Mg on a site of Si", "symbol": "Al_Si–Mg_Si", "level": "(0/-1)", "series": ["Capture at the levels of Al_Si–Mg_Si in β-Si₃N₄", "Capture at the (0/-1) level of Al_Si in β-Si₃N₄, alone and with a neighbouring defect", "Capture at the (0/-1) level of Mg_Si in β-Si₃N₄, alone and with a neighbouring defect"], "method": "Every value is calculated by DFT, and not measured, in our plane-wave PAW DFT code. Each is under its method's name: the screened hybrid HSE06; DD-r²SCAN, which is r²SCAN with a share of 1/ε∞ = 0.248 of unscreened exact exchange; the middle-range hybrid HISS; or plain r²SCAN, whose gap is too narrow. The cell has 168 sites, on r²SCAN's lattice, with one mean-value k-point and smooth cutoffs centred on 480 eV (HSE06 and HISS) and 510 eV (DD-r²SCAN and r²SCAN). Each charge's start came from a search of many sites, shapes and spins in r²SCAN and HSE06, on an earlier build. HSE06 relaxed those starts. To find two states that a downhill path joins, one charge's structure is then given the other charge and relaxed. Each method relaxed both states at those spins, and followed each along the line through the minima, with closed shells kept unpolarised. Lower electronic states were searched for at both minima's structures, and not at the other points. The points take a looser SCF tolerance than the default, which moved a test's energy by under 0.2 meV. Where the carrier leaves its orbital on the defect, the difference of the two curves is extended as a straight line. Levels have Kumagai and Oba's correction (Phys. Rev. B 89, 195205), and count from that method's own band edges. The ions beyond the cell are added, as a second vibration that a point charge displaces, to the relaxation energies, Huang–Rhys factors, light, barriers and cross-sections. Cross-sections follow Alkauskas, Yan and Van de Walle (Phys. Rev. B 90, 075202), on each method's anharmonic curves. All take HSE06's electron–phonon coupling with the bands within 26 meV of the edge, uncorrected for the cell's charge, and a point charge's Sommerfeld factor at HSE06's harmonic mean mass. That analysis is by our own code. There is no spin–orbit coupling, dispersion term, vibrational entropy or narrowing of the gap by vibrations.", "lab_check": {"result": "This kind missed most of the marks that were set before it was compared with measurements. Only its levels passed. The figures are HSE06's, mostly for Si, Ge and GaN, and no gate oxide or silicon nitride was checked.", "levels": "Passed in HSE06 and DD-r²SCAN, and missed in the other two. 55 of 57 were found, and missed by 0.13 eV on average (10% of the gap), and by up to 0.67. DD-r²SCAN's missed by 0.13, HISS's by 0.18 and r²SCAN's by 0.28. Differences within a host missed by 0.14 eV, which is 90% of their mean size, though those over 0.2 eV had the right sign in 93% of pairs. The only three in oxides (Ga₂O₃ and ZnO) were all about 0.4 eV too shallow (34 to 71% of their depth). HSE06's gaps of GaN and AlN are 8% too narrow, and the other hybrids' 5 to 16% too wide. Oxides' gaps may be further off.", "relaxation_energies": "Missed. 20 were too large by 0.17 eV on average (53% of the measured mean), as an offset and not a factor, and the other hybrids' were larger still. In GaN about 0.07 eV of that comes from how the measured ones are defined. Changes within a host were good to 28%, and those over 0.1 eV had the right sign in 96% of pairs. Ten phonon energies were 37% too low, largely as they leave out the ions beyond the cell.", "light": "Missed. All 16 energies were too low, by 0.45 eV on average (17%; DD-r²SCAN's missed by 12% and HISS's by 11%) and by up to 1.3 in ZnO, though changes over 0.2 eV within a host all had the right sign. Ten widths in GaN were within 11% on average, but their order was unreliable.", "cross_sections": "Missed badly. 30 of 44 got a value. The 16 that release under three times their relaxation energy were off by a median factor of 10, and by up to 10⁵. The other 14 were off by a median factor of about 6,000, and by up to 10¹⁰ or more, nearly all too low, as were all 7 at attractive centres.", "barriers": "Missed. The cross-sections' own had a value for only 11, which missed by 0.02 eV on average, or as much as their size. Of the 16 classical barriers on the curves, 8 were under 0.1 eV, and the rest were 0.12 to 2.3 eV. So a high barrier or a small cross-section here doesn't show that the real capture is slow."}, "known_error": "A random sample, of 69 levels of 25 defects, was repeated in HSE06 in a cell about twice as large, at one k-point. In gaps over 2 eV the levels moved by 0.3% of the gap on average, the relaxation energies by 1.5% of their mean and the barriers by 5% of theirs. In narrower gaps those were 1.3%, 7% and 27%, the last mostly in a few cases. Cross-sections typically moved under twofold, but at worst by over 10⁵ (in Ge). By the later, fuller set of those repeats, about one in nine distances between the minima, and one in seven Huang–Rhys factors, moved by 10% or more. Searching 26 crossings in all coordinates changed their barriers by about 20% of their mean, and lowered 5 by over 0.1 eV. In a small cell, VASP's HSE06 repeated 172 sums of the two relaxation energies to 0.3% of their mean in the wider gaps, and to 0.5% in the narrower. In one more it ended in another electronic state, and was 55% higher. A barrier that rests on an extended curve is rough. Searching 61 defects again, with three times the random moves, found a lower state at 7 of their 183 stable charges (4%).", "definitions": "Q is the mass-weighted distance along the straight line from the higher charge's minimum (x = 0) to the lower's (x = 1). A charge's relaxation energy is its energy at the other's structure above its own minimum. Its phonon energy is from the cell's curvature along Q about that minimum, and its Huang–Rhys factor counts the phonons in its relaxation. A barrier on the curves is the least classical energy at which the two states meet, with the carrier at its band's edge. Tunnelling or a crossing off the line can make a real activation energy far lower, and a repulsive centre's field adds to it. Marcus's is (released − λ)²/4λ, for the mean relaxation energy λ, where the two are within twofold. A capture is inverted if it releases more than the final charge's relaxation energy. Light's energies are vertical ones, between the level and that band's edge. They're given where they lie in the gap and both charges keep the carrier on the defect, and don't show that it glows. A width is at half height, for a Gaussian. It takes one vibration along the line for all those in the cell, and so is narrower than they would give wherever soft and stiff ones both take part. A cross-section is for direct capture by many phonons alone, into one final structure, and is the coefficient over √(3kT/m), with the density-of-states mass. It leaves out capture through excited or hydrogen-like states, other vibrations, Auger capture and light, so a real one can be far larger. The carrier is taken to be in its band, though many oxides trap holes by themselves. A host's atom between the sites, with an empty site beside it, has sometimes just swung aside by about 1 Å, with its bonds whole. A small v is a vacancy.", "notes_with_values_in_HSE06_unless_they_name_another_method": ["Some of these results are doubtful; see the notes after them."], "band_gap_eV": {"HSE06": 5.77, "DD-r²SCAN": 6.95, "HISS": 6.62, "r²SCAN": 4.99}, "level_above_valence_band_eV": {"HSE06": 0.53, "DD-r²SCAN": 1.09, "HISS": 0.97, "r²SCAN": 0.25}, "distance_between_the_minima_u½Å": {"HSE06": 1.13, "DD-r²SCAN": 1.19, "HISS": 1.21, "r²SCAN": 0.32}, "longest_move_of_an_atom_Å": {"HSE06": 0.12, "DD-r²SCAN": 0.13, "HISS": 0.14, "r²SCAN": 0.03}, "part_of_each_relaxation_energy_from_ions_beyond_the_cell_eV": 0.21, "states": [{"charge": 0, "net_spin_μB": 1, "structure_in_HSE06": "One Al lies on a 4-fold site of Si, with 4 N at 1.80 to 1.96 Å. One Mg lies on a 4-fold site of Si, with 4 N at 1.91 to 2.05 Å. Those two atoms are 2.96 Å apart. Of the host's other atoms, these have drawn together: N–N from 2.91 to 1.56 Å.", "relaxation_is_a_rough_one_from_an_extended_curve_in": "HSE06, DD-r²SCAN and HISS", "relaxation_energy_eV": {"HSE06": 0.57, "DD-r²SCAN": 0.74, "HISS": 0.89, "r²SCAN": 0.25}, "phonon_energy_meV": {"HSE06": 51, "DD-r²SCAN": 60, "HISS": 63, "r²SCAN": 56}, "Huang_Rhys_factor": {"HSE06": 8.7, "DD-r²SCAN": 11.0, "HISS": 13.0, "r²SCAN": 2.3}}, {"charge": -1, "net_spin_μB": 0, "structure_in_HSE06": "One Al lies on a 4-fold site of Si, with 4 N at 1.80 to 1.94 Å. One Mg lies on a 4-fold site of Si, with 4 N at 1.93 to 2.08 Å. Those two atoms are 3.06 Å apart. Of the host's other atoms, these have drawn together: N–N from 2.91 to 1.57 Å.", "relaxation_energy_eV": {"HSE06": 0.82, "DD-r²SCAN": 0.97, "HISS": 1.03, "r²SCAN": 0.27}, "phonon_energy_meV": {"HSE06": 66, "DD-r²SCAN": 70, "HISS": 71, "r²SCAN": 70}, "Huang_Rhys_factor": {"HSE06": 11.0, "DD-r²SCAN": 12.0, "HISS": 13.0, "r²SCAN": 2.5}}], "electron_capture": {"reaction": "Al_Si–Mg_Si(0) + e⁻ → Al_Si–Mg_Si(-1)", "centre": "neutral", "energy_released_eV": {"HSE06": 5.24, "DD-r²SCAN": 5.86, "HISS": 5.65, "r²SCAN": 4.73}, "barrier_rests_on_an_extended_curve_in": "r²SCAN", "barrier_on_the_curves_eV": {"HSE06": "over 2.5", "DD-r²SCAN": "over 2.5", "HISS": "over 2.5", "r²SCAN": "over 2.5"}, "Marcus's_barrier_eV": {"HSE06": "over 2.5", "DD-r²SCAN": "over 2.5", "HISS": "over 2.5", "r²SCAN": "over 2.5"}, "emitted_light_eV": {"HSE06": 4.42, "DD-r²SCAN": 4.9, "HISS": 4.62, "r²SCAN": 4.47}, "its_width_at_0_K_eV": {"HSE06": 0.63, "DD-r²SCAN": 0.66, "HISS": 0.68, "r²SCAN": 0.42}, "absorbed_light_that_frees_the_carrier_eV": {"r²SCAN": 4.98}, "doubts_on_the_cross_section": "In HSE06 the capture releases over three times its relaxation energy, where one vibration gives far too little, and other routes usually take over.", "direct_multiphonon_cross_section_at_300_K_cm²": {"HSE06": "under 1e-24", "DD-r²SCAN": "under 1e-24", "HISS": "under 1e-24", "r²SCAN": "under 1e-24"}, "in_HSE06": {"coupling_eV_per_u½Å": 0.0051, "coupling_taken_at": "Al_Si–Mg_Si(0)", "Sommerfeld_factor_at_300_K": 1.0}}, "hole_capture": {"reaction": "Al_Si–Mg_Si(-1) + h⁺ → Al_Si–Mg_Si(0)", "centre": "attractive", "energy_released_eV": {"HSE06": 0.53, "DD-r²SCAN": 1.09, "HISS": 0.97, "r²SCAN": 0.25}, "barrier_rests_on_an_extended_curve_in": "HSE06, DD-r²SCAN and HISS", "barrier_on_the_curves_eV": {"HSE06": 0.0, "DD-r²SCAN": 0.05, "HISS": 0.0, "r²SCAN": 0.0}, "Marcus's_barrier_eV": {"HSE06": 0.01, "DD-r²SCAN": 0.02, "HISS": 0.0, "r²SCAN": 0.0}, "absorbed_light_that_frees_the_carrier_eV": {"HSE06": 1.35, "DD-r²SCAN": 2.06, "HISS": 2.0, "r²SCAN": 0.52}, "doubts_on_the_cross_section": "A value over 4.2e-14 cm² passes what s-wave scattering allows at 300 K, so it only shows that the capture is very fast.", "direct_multiphonon_cross_section_at_300_K_cm²": {"HSE06": 4.3e-12, "DD-r²SCAN": 2e-12, "HISS": 4e-12, "r²SCAN": 5.9e-13}, "its_range_among_the_hybrids_in_decades": 0.3, "in_HSE06": {"coupling_eV_per_u½Å": 0.25, "coupling_taken_at": "Al_Si–Mg_Si(0)", "Sommerfeld_factor_at_300_K": 21.0, "coefficient_at_300_K_cm³_per_s": 4.9e-05, "cross_section_cm²": {"150 K": 8.8e-12, "450 K": 2.7e-12}, "its_activation_energy_near_300_K_eV": -0.03}}, "agreement_between_methods": {"the_level_lies": {"in the gap's lower half": "HSE06, DD-r²SCAN, HISS and r²SCAN"}, "the_lower_barrier_on_the_curves_is": {"the hole's": "HSE06, DD-r²SCAN, HISS and r²SCAN"}, "the_electron's_capture_is": {"inverted": "HSE06, DD-r²SCAN, HISS and r²SCAN"}, "the_hole's_capture_is": {"not inverted": "HSE06", "inverted": "DD-r²SCAN, HISS and r²SCAN"}, "range_of_λ_among_the_hybrids_as_percent_of_its_mean": 32}, "atoms_in_HSE06": {"orbital_that_takes_the_carrier": "By Löwdin's projections at x = 0.5 and one k-point, which can make like atoms differ, it has 47% on N7 (mostly p) and 7% on N4 (mostly p), and 10% on the half of the atoms that is furthest from the defect.", "bonds_and_near_distances_that_change_most_Å_from_0_to_-1": ["N7–Mg1 2.054 → 1.947", "Si2–N7 1.737 → 1.657", "N7–Si1 1.736 → 1.660", "N6–Mg1 2.031 → 2.076", "Si2–N9 1.738 → 1.768", "Si1–N8 1.727 → 1.756"], "columns": "atom | place at x = 0, in Å from the defect's middle | move to x = 1, in Å | moments at x = 0 and 1, in μB | Bader charges likewise", "nearest_atoms": ["Al1 | -0.54 1.38 0.05 | 0.01 -0.02 0.00 | 0.00 0.00 | 2.50 2.50", "Mg1 | 0.54 -1.38 -0.05 | 0.07 -0.10 0.02 | 0.01 0.00 | 1.70 1.70", "N1 | -0.65 2.39 1.53 | 0.01 0.00 -0.01 | 0.00 0.00 | -2.40 -2.41", "N2 | -0.46 2.28 -1.53 | 0.00 0.00 0.00 | 0.00 0.00 | -2.40 -2.40", "N3 | -1.89 0.16 -0.03 | -0.03 0.02 0.00 | 0.00 0.00 | -2.41 -2.41", "N4 | -0.22 -2.06 -1.67 | -0.04 0.06 0.00 | 0.03 0.00 | -2.36 -2.39", "N5 | -0.20 -2.12 1.56 | -0.05 0.05 0.02 | 0.03 0.00 | -2.36 -2.38", "N6 | 1.00 0.41 0.78 | -0.01 -0.02 -0.01 | 0.01 0.00 | -1.57 -1.57", "N7 | 2.42 -2.21 -0.03 | 0.00 0.00 0.00 | 0.62 0.00 | -1.80 -2.38", "Si1 | 3.15 -2.66 -1.54 | -0.03 0.02 0.07 | 0.04 0.00 | 3.19 3.19", "Si2 | 3.17 -2.65 1.47 | -0.03 0.02 -0.07 | 0.04 0.00 | 3.19 3.19", "N8 | 2.28 -2.18 -2.96 | -0.01 0.00 0.02 | 0.00 0.00 | -2.40 -2.39", "N9 | 2.30 -2.15 2.89 | -0.01 -0.01 -0.01 | 0.00 0.00 | -2.39 -2.39"]}, "curves_in_HSE06": {"columns": "x | Q in u½Å | the cell's energy in eV above its own minimum, of Al_Si–Mg_Si(0) | of Al_Si–Mg_Si(-1). Brackets mark a point that the curve leaves out, as one charge's electrons are changing their state there or before it, and a dash one that wasn't obtained.", "points": ["-2.41 | -2.72 | 2.592 | 6.135", "-1.76 | -1.99 | 1.395 | 4.188", "-1.16 | -1.31 | 0.604 | 2.664", "-0.63 | -0.71 | 0.175 | 1.571", "0.00 | 0.00 | 0.000 | 0.617", "0.25 | 0.28 | 0.023 | 0.353", "0.50 | 0.57 | 0.080 | 0.160", "0.75 | 0.85 | (0.142) | 0.041", "1.00 | 1.13 | (0.200) | 0.000", "1.47 | 1.66 | (0.407) | 0.149", "1.93 | 2.18 | (0.881) | 0.614", "2.39 | 2.70 | (1.678) | 1.414", "2.85 | 3.23 | (2.871) | 2.616"]}, "host_crystal": {"primitive_cell_Å": ["0.0000 0.0000 -2.9061", "3.8027 -6.5865 0.0000", "-7.6055 0.0000 0.0000"], "supercell_matrix": [[0, 2, 1], [0, 1, -1], [-4, -1, 0]], "nearest_image_Å": 13.2, "means_over_directions_in_r²SCAN": {"optical_permittivity": 4.02, "static_permittivity": 7.75, "mean_longitudinal_optical_phonon_meV": 130}, "masses_of_one_band_and_valley_in_HSE06": {"electron": {"density_of_states": 0.71, "harmonic_mean": 0.47}, "hole": {"density_of_states": 1.0, "harmonic_mean": 0.96}}}, "notes_on_the_results": {"notes_with_values_in_HSE06_unless_they_name_another_method": ["In r²SCAN the search's lowest Al_Si–Mg_Si(-1) had a net spin of 2 μB, but that method's values here are at HSE06's spin.", "In r²SCAN the carrier's orbital reaches across much of the cell, so its values may depend on the cell's size."]}, "run_times": ["HSE06 relaxation and search for lower electronic states in our DFT code, 3 runs (168 atoms): 18 to 26 s each on one H100.", "HSE06 in our DFT code: both charges' relaxations, the points of both curves, and the searches for lower electronic states (168 atoms): 133 s on one H100.", "HSE06 relaxation of the perfect supercell, and band edges in the primitive cell, in our DFT code (168 atoms): 27 s on one H200.", "HSE06 electron–phonon couplings with the band edges in our DFT code (168 atoms): 102 s on one H100.", "DD-r²SCAN in our DFT code: both charges' relaxations, the points of both curves, and the searches for lower electronic states (168 atoms): 183 s on one H100.", "DD-r²SCAN relaxation of the perfect supercell, and band edges in the primitive cell, in our DFT code (168 atoms): 17 s on one H200.", "HISS in our DFT code: both charges' relaxations, the points of both curves, and the searches for lower electronic states (168 atoms): 204 s on one H100.", "HISS relaxation of the perfect supercell, and band edges in the primitive cell, in our DFT code (168 atoms): 37 s on one H200.", "r²SCAN in our DFT code: both charges' relaxations, the points of both curves, and the searches for lower electronic states (168 atoms): 603 s on 32 vCPUs (Intel Xeon 6975P-C).", "r²SCAN relaxation of the perfect supercell, and band edges in the primitive cell, in our DFT code (168 atoms): 12 s on 32 vCPUs (AMD EPYC)."]}